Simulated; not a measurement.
{"formula": "MgMn4O4F6", "space_group": "P1", "property": "magnetic ordering temperature, exchange couplings and magnons", "method": {"name": "r²SCAN+U (U = 1.7 eV on Mn) fit to collinear orders' energies, with a classical Monte Carlo", "program": "The DFT code and UppASD 6.0.2", "known_error": "On oxides and fluorides with a U it was mostly too low, and came within a quarter of the measured ordering temperature for 7 of 9 in our first test but only 1 of 11 in a second, where it gave 0.1 to 2 times the measured one, and it was far too high for a ferromagnetic iodide."}, "notes": ["These values belong to the calculated collinear order, which may well not be the real one, and another order would have others.", "The couplings are from the energies of collinear orders, with the relaxed crystal held. 24 runs were made, in cells of up to 30 atoms. The k-meshes have 30 to 60 points.", "The Curie–Weiss temperature is much rougher than an ordering temperature, and can have the wrong sign where couplings compete.", "A coupling's neighbours are the number of such pairs that an atom of its first site has, on average.", "With the same couplings, quantum spins S would have mean-field and Curie–Weiss temperatures (S + 1)/S times as large as these classical ones.", "With a U the couplings and magnons may still be too strong. Classical spins order too low, which can hide that in the temperature.", "An element's sites are numbered as they come in the structure.", "The remaining notes are on the crystal's structure and ground state.", "In our tests on five chlorides and bromides, the gap in r²SCAN with a U was up to 1.5 eV too narrow. We have tested no fluoride, whose gap may be several eV too narrow.", "r²SCAN+U can choose the wrong magnetic order, or give one to a crystal that really has none."], "caution": "Some of these results are doubtful; see the notes after them.", "values": {"curie_temperature_K": 69, "mean_field_temperature_K": 170, "curie_weiss_temperature_K": -73, "model_keeps_the_order": null, "magnon_bandwidth_meV": null, "mean_spins_with_what_they_induce_μB": {"Mn1": 4.0, "Mn2": 4.0, "Mn3": 4.0, "Mn4": 4.0}, "chief_couplings": [{"pair": "Mn2–Mn3", "distance_Å": 2.86, "neighbours": 1, "spins": "opposed", "J_meV": -19.7}, {"pair": "Mn2–Mn3", "distance_Å": 3.16, "neighbours": 1, "spins": "opposed", "J_meV": 1.6}, {"pair": "Mn1–Mn4", "distance_Å": 2.9, "neighbours": 1, "spins": "opposed", "J_meV": -19.3}, {"pair": "Mn1–Mn4", "distance_Å": 3.31, "neighbours": 1, "spins": "opposed", "J_meV": 0.9}, {"pair": "Mn3–Mn4", "distance_Å": 3.33, "neighbours": 1, "spins": "parallel", "J_meV": 5.8}, {"pair": "Mn3–Mn4", "distance_Å": 3.47, "neighbours": 1, "spins": "parallel", "J_meV": 5.6}, {"pair": "Mn1–Mn2", "distance_Å": 3.37, "neighbours": 1, "spins": "parallel", "J_meV": 7.2}, {"pair": "Mn1–Mn2", "distance_Å": 3.43, "neighbours": 1, "spins": "parallel", "J_meV": 6.1}, {"pair": "Mn1–Mn3", "distance_Å": 3.43, "neighbours": 1, "spins": "opposed", "J_meV": 5.3}, {"pair": "Mn1–Mn3", "distance_Å": 3.54, "neighbours": 1, "spins": "opposed", "J_meV": -6.1}, {"pair": "Mn1–Mn3", "distance_Å": 3.98, "neighbours": 1, "spins": "opposed", "J_meV": -7.7}, {"pair": "Mn2–Mn4", "distance_Å": 3.46, "neighbours": 1, "spins": "opposed", "J_meV": 1.0}, {"pair": "Mn2–Mn4", "distance_Å": 3.49, "neighbours": 1, "spins": "opposed", "J_meV": 1.0}, {"pair": "Mn2–Mn4", "distance_Å": 3.83, "neighbours": 1, "spins": "opposed", "J_meV": -19.4}]}, "structure": {"cell": {"a": 4.977, "b": 5.905, "c": 6.784, "alpha": 72.93, "beta": 89.76, "gamma": 65.77}, "sites": [["Mg", "1a", 0, 0, 0], ["Mn", "1a", 0.2578, 0.4744, 0.9819], ["Mn", "1a", 0.3041, 0.4803, 0.4841], ["Mn", "1a", 0.6622, 0.6992, 0.2426], ["Mn", "1a", 0.6842, 0.7319, 0.7242], ["O", "1a", 0.0923, 0.5078, 0.7215], ["O", "1a", 0.4051, 0.5473, 0.2059], ["O", "1a", 0.5215, 0.6772, 0.5013], ["O", "1a", 0.8516, 0.7154, 0.9873], ["F", "1a", 0.0512, 0.3588, 0.3924], ["F", "1a", 0.2827, 0.8577, 0.8132], ["F", "1a", 0.2929, 0.0941, 0.0959], ["F", "1a", 0.622, 0.1072, 0.6168], ["F", "1a", 0.6622, 0.3347, 0.9146], ["F", "1a", 0.8779, 0.8903, 0.2832]], "relaxed_in": "r²SCAN+U (U = 1.7 eV on Mn)", "starting_structure": "a calculated one from the Materials Project"}, "ground_state": {"method": "r²SCAN+U", "program": "dft", "energy_above_hull_meV_per_atom": 75, "magnetic_order": "ferrimagnetic"}, "notes_on_the_results": {"notes": ["They are fitted to E = −Σ J e·e over pairs of unit vectors, so a positive J favours parallel spins. There are 16 couplings, out to 5.0 Å, which take in those of longer bonds. Of the couplings, 2 are too small to tell from none, and taken as none. The fit has no separate term for 4 bonds within that reach, the shortest at 4.98 Å, so their couplings are either missing or taken in by others. The fit misses the energies by 0.35 meV per spin, where those energies span 32 meV per spin. So large a misfit could hide weak couplings that matter, so the results are rough.", "All of one atom's couplings add up to: Mn1 +40.1, Mn2 +48.7, Mn3 +38.0, Mn4 +47.1 meV. In such a sum each counts as positive where it favours this order. In the model, parallel spins lie 31 meV per spin above this order, with the structure held.", "Cooled in UppASD, the model ends in a spiral or canted state, 0.13 meV per spin below this order. That gain is 0.6% of the cooled state's energy. In that state the Mn1–Mn3 pairs at 3.43 Å that are opposed in this order have a mean cosine of −0.38, and the Mn3–Mn4 pairs at 3.47 Å that are parallel in this order have a mean cosine of +0.69. The gain is under twice what the fit misses its own energies by, so it doesn't show which state is really lower.", "In a classical Monte Carlo (UppASD) the cooled state orders at 69 K, against 170 K in mean field. That state isn't the collinear order that was calculated, but is nearly level with it and has no net moment either, so its temperatures are taken for the crystal's.", "The remaining notes are on the crystal's structure and ground state.", "Learned potentials relaxed some other structures of this formula and put them higher, and DFT didn't calculate them, so one may still be lower.", "Its opposed Mn moments are equal, as in an antiferromagnet, and it counts as ferrimagnetic only because no symmetry relates their sites."]}, "run_times": {"this_property": ["r²SCAN+U single point, 24 runs (spin-polarised): from 10 s (15 atoms, 60 k-points) to 27 s (30 atoms, 30 k-points) on 16 vCPUs (AMD EPYC), summing to 6.7 min.", "UppASD, classical Heisenberg Monte Carlo temperature scan with the model's ground state (4 spins and 14 couplings per cell, supercells of some thousands of spins): 92 s on 16 vCPUs (AMD EPYC).", "Together these used 2.2 vCPU-hours."]}}